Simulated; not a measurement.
{"formula": "NaBaIrF6", "space_group": "P312", "property": "electric field gradients and quadrupole couplings", "method": {"name": "r²SCAN", "program": "dft", "known_error": "These runs use's own PAW data, which differ from the ground state's."}, "notes": ["The gradients are for atoms at rest. Vzz is the tensor's principal value of largest size. A coupling is the size of eQVzz/h, for the isotope's tabulated quadrupole moment Q (Stone, IAEA, INDC(NDS)-0833, 2021).", "Spin–orbit coupling is left out, which can move the gradients at and beside Ir. In our tests it moved some heavy elements' by next to nothing, and Bi's in Bi₂Se₃ by over half.", "The remaining notes are on the crystal's structure and ground state.", "In our tests on compounds of Rh, Ir, Pd, Pt or Au with oxygen or a halogen, the gap in r²SCAN was typically 30 to 50% narrower than HSE06's, which may itself be too wide.", "With spin–orbit coupling a gap in r²SCAN is usually too narrow, so it needn't be nearer the real one than the gap without."], "values": {"sites": {"Na": {"Vzz_1e21_V_per_m2": 0.5, "asymmetry": 0.0, "isotope": "23Na", "quadrupole_coupling_size_MHz": 1.26, "highest_NQR_line_MHz": 0.63}, "Ba": {"Vzz_1e21_V_per_m2": -7.06, "asymmetry": 0.0, "isotope": "137Ba", "quadrupole_coupling_size_MHz": 40.3, "highest_NQR_line_MHz": 20.1}, "Ir": {"Vzz_1e21_V_per_m2": 0.117, "asymmetry": 0.0, "Vzz_axis": "along c", "isotope": "191Ir", "quadrupole_coupling_size_MHz": 2.3, "highest_NQR_line_MHz": 1.15}, "F": {"Vzz_1e21_V_per_m2": 14.4, "asymmetry": 0.09}}}, "structure": {"cell": {"a": 5.61, "c": 5.569}, "sites": [["Na", "1a", 0, 0, 0], ["Ba", "1d", "1/3", "2/3", 0.5], ["Ir", "1e", "2/3", "1/3", 0], ["F", "6l", 0.368, 0.0451, 0.791]], "relaxed_in": "r²SCAN", "starting_structure": "a calculated one from the Alexandria database"}, "ground_state": {"method": "r²SCAN", "program": "dft", "energy_above_hull_meV_per_atom": 51, "magnetic_order": "none"}, "notes_on_the_results": {"notes": ["By Löwdin's projections in the DFT code, Ir's d orbitals hold 7.16 electrons, and dxy + dx²−y² − (dxz + dyz)/2 − dz² is +0.02, with z along the axis of Vzz. These counts move charge from anions to cations, so they compare only between sites with like neighbours, and to about 0.03 electron. A positive imbalance makes Vzz more positive, but uneven p orbitals, which aren't counted, often outweigh it.", "The gradient at Ir is less sure than the known error says."]}, "run_times": {"this_property": ["r²SCAN single point with electric field gradients (9 atoms, 7×7×7 k-mesh): 17 s on 4 vCPUs (Intel Xeon).", "r²SCAN single point (9 atoms, 7×7×7 k-mesh): 18 s on 4 vCPUs (Intel Xeon).", "Together these used 2.3 vCPU-minutes."]}}